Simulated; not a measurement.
{"title": "The residual resistivity of Mo2N (fcc metal with ordered N in half of its octahedral holes) with Si on sites of Mo, 6.2 for each 100 of all its sites, which is 9% of its Mo sites", "composition, at.%": {"Mo": 60.4, "N": 33.3, "Si": 6.2}, "the perfect crystal": "Mo2N (fcc metal with ordered N in half of its octahedral holes), I4_1/amd (141)", "series": ["The residual resistivity of Mo2N (fcc metal with ordered N in half of its octahedral holes) with Si on sites of Mo", "The residual resistivity of Mo2N (fcc metal with ordered N in half of its octahedral holes) with defects, about 6 for each 100 of all the crystal's sites", "The residual resistivity of nitrides with Si on sites of the other element, about 6 for each 100 of all the crystal's sites"], "method": "The Kubo–Greenwood formula, summed by our own script on the levels and velocities of plane-wave PAW DFT in VASP 6.6.1, in r²SCAN, PBEsol and LDA, all on structures that PBEsol relaxed at 520 eV on 2×2×2 k-points. Each method has one self-consistent run on each cell, on 8 other inequivalent k-points, at 400 eV, with a Gaussian smearing of 0.1 eV and the PBE PAW datasets N, Si and Mo. The runs have no spin, and no moments were tried. A periodic cell conducts perfectly by itself, so each one's conductivity, as a mean over directions, was summed with an added scattering rate η of 0.1 to 0.5 eV (a Lorentzian's half width), and fitted to 1/(ρ + aη) + cη. The result is the cells' mean ρ, and the extrapolation is our own. The atoms are at rest, so it leaves out phonons, as well as grain boundaries, surfaces, spin–orbit coupling and localisation beyond the cell.", "structures found by": "Three supercells of different shapes each had 128 Mo and 64 N sites. In each, 12 random Mo atoms were replaced by Si. Each cell was shaken and relaxed on the learned potential PET-MAD, and PBEsol then relaxed its atoms and its cell. The disorder is frozen in, and wasn't annealed. We didn't calculate whether the crystal would hold so much, or would hold it in this form, so a real film may instead have other defects, clusters or a second phase.", "our tests": "We compared about 680 of our results with about 3 defects for each 100 sites, in PBEsol, with the dilute limit by another method and program, which they needn't match exactly. In hosts with ample carriers, about 530 defects with no spin gave a median of 0.99 times that limit, with four fifths between 0.78 and 1.22 times, and all between 0.3 and 2.5. Another 70 weak scatterers, whose limit is under 5 µΩ·cm, gave 0.8 to 2.3 times, and 34 that were run with spin 0.2 to 1.9. In semimetals and other hosts with few carriers, 46 gave 0.1 to 3.3 times. That leaves out the cases that we call unresolved and ten whose guests lay in another place, and no larger amount was compared. The functionals share these errors, so their spread is no bound on them.", "lab check": "This method narrowly passed its lab check on crystals. r²SCAN (or PBEsol, for three with moments) was off by a factor of 1.32 on average, where our limit for passing is 1.35, against the measured residual resistivities of 21 crystals with 2 to 26% of vacancies or solutes. It gave 0.6 to 1.3 times the measured value, but 3.5 times for one nitride whose perfect crystal is unstable. It put in the right order all ten pairs that differ only in amount, and whose measured values differ by over 20%. None had interstitials or exchanged atoms, and none was of NiAl, TiN, Ru, Mo, Rh or Ir.", "doubts": ["Some of these results are doubtful; see the notes after them."], "results": {"r²SCAN": {"the residual resistivity, in µΩ·cm": 112, "the same from each cell alone, µΩ·cm": [115, 110, 109], "the same from η of 0.2 to 0.6 eV, µΩ·cm": 112, "the same for the perfect crystal, which should give zero, µΩ·cm": 6.6, "states at the Fermi level, per eV and atom": 0.49, "the perfect crystal's states there": 0.51}, "PBEsol": {"the residual resistivity, in µΩ·cm": 107, "the same from each cell alone, µΩ·cm": [110, 107, 105], "the same from η of 0.2 to 0.6 eV, µΩ·cm": 108, "the same for the perfect crystal, which should give zero, µΩ·cm": 7.0, "states at the Fermi level, per eV and atom": 0.53, "the perfect crystal's states there": 0.54}, "LDA": {"the residual resistivity, in µΩ·cm": 107, "the same from each cell alone, µΩ·cm": [110, 107, 104], "the same from η of 0.2 to 0.6 eV, µΩ·cm": 108, "the same for the perfect crystal, which should give zero, µΩ·cm": 7.0, "states at the Fermi level, per eV and atom": 0.53, "the perfect crystal's states there": 0.54}}, "the methods' range, as % of their mean": 5, "the resistivity over the number of defects for each 100 of all the sites, µΩ·cm": {"r²SCAN": 18, "PBEsol": 17, "LDA": 17}, "each element's rough share of the states at the Fermi level within the atoms' spheres, in r²SCAN, %": {"Mo": 93, "N": 6, "Si": 1}, "the relaxed cells, in PBEsol": {"density, g/cm³": 9.16, "the perfect crystal's density, g/cm³": 9.58, "swelling over the perfect crystal with as many sites, % by volume (unsure by 0.5 points or more)": -1.8, "the largest principal strain of any cell against the perfect crystal, at equal volumes, % (unsure by up to 2 points)": 3.4, "rms move of the atoms from their sites, Å": 0.16, "shortest and typical distance from an atom of the first element to the nearest of the second, Å": {"Si–Si": [2.66, 3.19], "Si–N": [1.78, 1.89], "Si–Mo": [2.47, 2.52], "N–N": [2.53, 2.74], "N–Mo": [2.0, 2.08], "Mo–Mo": [2.6, 2.72]}}, "the first cell": {"vectors, Å": [[-6.338, -10.568, -3.962], [10.549, -6.348, -3.921], [2.136, -6.317, 11.782]], "atoms, Å": [["N", 2.1, -14.8, -3.87], ["N", 2.1, -12.7, -1.98], ["N", 2.14, -18.97, 3.8], ["N", 2.2, -16.85, 5.77], ["N", 4.2, -16.91, -0.03], ["N", 4.16, -14.77, 2.04], ["N", 6.32, -14.85, -3.85], ["N", 6.31, -12.67, -1.62], ["N", 6.38, -19.0, 3.94], ["N", 6.4, -16.88, 5.77], ["N", -4.24, -12.61, 0.04], ["N", 6.35, -16.89, -1.96], ["N", -2.11, -10.6, -3.92], ["N", -2.13, -8.42, -2.33], ["N", -2.06, -14.78, 3.97], ["N", -2.07, -12.81, 5.79], ["N", -0.06, -12.81, 0.02], ["N", -0.08, -10.57, 1.33], ["N", 2.13, -10.57, -3.84], ["N", 2.1, -8.46, -1.87], ["N", 2.15, -14.78, 4.02], ["N", 2.13, -12.67, 5.87], ["N", 4.12, -12.67, -0.07], ["N", 4.18, -10.56, 1.99], ["N", 6.33, -10.66, -3.82], ["N", 6.33, -8.47, -2.3], ["N", 6.34, -14.81, 3.93], ["N", 6.39, -12.65, 5.91], ["N", 8.45, -12.71, 0.03], ["N", 8.42, -10.55, 2.14], ["N", -2.1, -10.59, 4.24], ["N", 8.34, -14.79, 1.99], ["N", -0.01, -8.44, -0.07], ["N", -0.02, -6.38, 2.03], ["N", 0.02, -12.46, 7.91], ["N", 0.01, -10.52, 9.65], ["N", 2.08, -10.58, 3.96], ["N", 2.11, -8.46, 6.01], ["N", 4.18, -8.45, -0.03], ["N", 4.3, -6.33, 2.0], ["N", 4.25, -12.64, 7.83], ["N", 2.1, -4.26, -1.87], ["N", 6.27, -10.6, 3.79], ["N", 6.29, -8.44, 6.02], ["N", 8.44, -8.44, -0.09], ["N", 2.13, -16.93, -1.84], ["N", 8.47, -12.6, 7.79], ["N", 6.34, -4.24, -2.08], ["N", 10.58, -10.58, 3.81], ["N", 4.26, -18.98, 2.0], ["N", 0.01, -4.23, 0.15], ["N", -0.03, -2.15, 1.92], ["N", 0.03, -8.4, 7.91], ["N", 10.62, -12.64, 5.82], ["N", 2.12, -6.28, 3.66], ["N", 2.14, -4.21, 5.49], ["N", 4.22, -4.24, 0.22], ["N", -2.12, -12.69, -2.0], ["N", 4.23, -8.44, 7.89], ["N", -2.0, -16.93, 5.93], ["N", 6.37, -6.43, 3.97], ["N", -0.07, -14.79, 1.67], ["N", 2.16, -6.33, 11.44], ["N", 4.24, -14.8, -5.95], ["Si", -0.08, -10.37, -0.44], ["Si", 0.04, -15.0, 7.59], ["Si", 6.5, -12.65, 0.26], ["Si", 6.32, -8.18, -4.19], ["Si", 8.43, -16.64, 2.19], ["Si", 0.22, -8.47, 5.67], ["Si", 1.9, -6.42, 1.76], ["Si", 8.65, -10.55, 4.01], ["Si", 2.27, -19.05, 1.85], ["Si", 2.13, -4.39, 3.59], ["Si", 1.98, -6.2, 9.52], ["Si", 0.02, -14.66, -0.21], ["Mo", 2.05, -14.84, -1.78], ["Mo", 4.22, -14.81, -3.85], ["Mo", 4.1, -14.78, -0.04], ["Mo", 2.04, -14.81, 1.93], ["Mo", 2.15, -19.0, 5.91], ["Mo", 4.3, -19.01, 4.07], ["Mo", 2.14, -12.68, -4.06], ["Mo", 0.0, -12.66, -2.09], ["Mo", 4.32, -16.87, 2.02], ["Mo", 6.35, -16.96, 0.14], ["Mo", 6.44, -16.88, 3.67], ["Mo", 4.3, -16.86, 5.87], ["Mo", 6.31, -14.76, -1.74], ["Mo", -2.17, -8.37, -0.13], ["Mo", -2.01, -8.46, 3.85], ["Mo", 6.27, -14.66, 1.79], ["Mo", 4.24, -12.7, -5.76], ["Mo", -2.06, -12.49, 7.83], ["Mo", 6.35, -12.72, -3.78], ["Mo", 4.2, -12.72, -2.09], ["Mo", -4.26, -12.67, 2.06], ["Mo", -2.14, -12.53, 0.08], ["Mo", -2.12, -12.68, 3.78], ["Mo", 6.39, -19.09, 1.86], ["Mo", -2.12, -10.55, -1.85], ["Mo", 0.04, -10.68, -3.91], ["Mo", -2.07, -10.53, 2.09], ["Mo", -1.96, -14.84, 6.1], ["Mo", 0.05, -14.77, 3.85], ["Mo", -4.19, -8.44, -2.05], ["Mo", -0.02, -12.58, 2.03], ["Mo", 2.06, -12.71, 0.11], ["Mo", 2.12, -12.68, 3.79], ["Mo", 0.01, -12.81, 5.88], ["Mo", 2.02, -10.54, -1.76], ["Mo", 4.22, -10.65, -3.91], ["Mo", 4.09, -10.58, -0.08], ["Mo", 1.93, -10.58, 1.94], ["Mo", 2.08, -14.77, 6.13], ["Mo", 4.24, -14.71, 4.1], ["Mo", 4.27, -14.73, 7.83], ["Mo", -0.03, -8.4, -2.23], ["Mo", 4.22, -12.66, 2.01], ["Mo", 6.26, -12.65, 3.84], ["Mo", 4.24, -12.57, 5.78], ["Mo", 6.27, -10.59, -1.76], ["Mo", 8.44, -10.66, -3.92], ["Mo", 8.47, -10.53, 0.02], ["Mo", 6.31, -10.62, 1.74], ["Mo", 6.44, -14.76, 6.05], ["Mo", 8.46, -14.72, 4.07], ["Mo", 4.27, -8.42, -2.11], ["Mo", 8.41, -12.67, 2.18], ["Mo", 0.0, -6.48, 4.13], ["Mo", 10.57, -12.7, 3.63], ["Mo", 8.5, -12.48, 5.6], ["Mo", 0.01, -10.55, 4.13], ["Mo", -0.05, -10.45, 7.46], ["Mo", 8.49, -16.83, 5.88], ["Mo", -0.05, -8.53, 2.04], ["Mo", 2.1, -8.36, 0.23], ["Mo", 2.12, -8.44, 3.82], ["Mo", -2.12, -6.33, -1.85], ["Mo", 2.1, -12.56, 7.95], ["Mo", -0.07, -6.35, -0.13], ["Mo", 8.44, -12.72, -2.05], ["Mo", 2.28, -10.54, 6.01], ["Mo", 4.22, -10.56, 4.04], ["Mo", 4.27, -10.56, 7.81], ["Mo", 2.06, -10.5, 9.85], ["Mo", 4.32, -8.47, 2.06], ["Mo", 6.33, -8.41, -0.13], ["Mo", 6.3, -8.51, 3.92], ["Mo", 4.22, -8.52, 5.82], ["Mo", 2.1, -6.35, -1.88], ["Mo", 6.34, -12.62, 7.99], ["Mo", 4.21, -6.36, -0.08], ["Mo", 6.33, -10.53, 5.9], ["Mo", 8.58, -10.47, 7.59], ["Mo", 4.26, -4.21, -1.88], ["Mo", 8.47, -8.48, 2.04], ["Mo", 10.56, -8.34, 0.08], ["Mo", 4.24, -19.03, -0.12], ["Mo", 6.31, -6.32, -1.86], ["Mo", 10.58, -12.61, 7.93], ["Mo", 8.44, -6.36, 0.02], ["Mo", 6.35, -6.41, 1.85], ["Mo", 10.69, -10.51, 5.99], ["Mo", -4.16, -14.81, 3.74], ["Mo", 6.32, -21.19, 3.75], ["Mo", 2.11, -14.78, -5.97], ["Mo", 0.0, -4.23, 2.24], ["Mo", 2.12, -4.34, 0.22], ["Mo", 10.6, -10.53, 1.74], ["Mo", 10.46, -14.77, 6.09], ["Mo", 2.13, -8.31, 8.14], ["Mo", 0.03, -2.08, -0.15], ["Mo", 8.39, -8.45, -2.18], ["Mo", 2.23, -6.37, 5.84], ["Mo", 4.27, -6.5, 4.03], ["Mo", 4.24, -6.34, 7.8], ["Mo", 4.3, -4.23, 2.32], ["Mo", -0.03, -14.8, -3.94], ["Mo", -2.15, -14.89, 1.86], ["Mo", 4.33, -8.47, 9.96], ["Mo", 6.36, -8.39, 8.05], ["Mo", -2.07, -12.69, -4.07], ["Mo", -4.23, -12.72, -2.02], ["Mo", -0.08, -16.91, 2.07], ["Mo", 2.11, -17.08, 0.26], ["Mo", 2.12, -16.91, 3.68], ["Mo", 0.07, -16.94, 5.73], ["Mo", 4.24, -16.92, -6.01], ["Mo", -4.24, -10.68, -3.81], ["Mo", -4.23, -10.56, -0.17], ["Mo", 4.24, -16.91, -2.09]]}, "notes_on_the_results": {"doubts": ["Even with no defects, the shaken crystal's atoms ended 0.11 Å (rms) from the sites that another functional gave, so the host is unstable, or its structure depends on the functional. Its own distortion is in these values and in the perfect crystal's.", "Even the perfect crystal changed its shape by 3% as it relaxed, from the one that another functional gave, and so may no longer have the named structure.", "A cell changed its shape by 3%, which a film's surroundings might not allow."]}, "run_times": ["relaxations with the learned potential PET-MAD, and not DFT, 4 runs (192 atoms): 38 to 74 s each on 4 vCPUs (AMD EPYC).", "PBEsol relaxation, in VASP, 5 runs (192 atoms): 1,627 to 6,826 s each on 32 vCPUs (AMD EPYC, Intel Xeon).", "r²SCAN single point with optical matrix elements, in VASP, 6 runs (192 atoms): 1,246 to 2,911 s each on 32 vCPUs (AMD EPYC, Intel Xeon).", "PBEsol single point with optical matrix elements, in VASP, 6 runs (192 atoms): 1,261 to 2,377 s each on 32 vCPUs (AMD EPYC).", "LDA single point with optical matrix elements, in VASP, 6 runs (192 atoms): 964 to 1,752 s each on 32 vCPUs (AMD EPYC, Intel Xeon)."]}